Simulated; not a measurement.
{"formula": "Sr2CuZnO2Se2", "space_group": "P3m1", "property": "magnetocrystalline anisotropy and orbital moments", "method": {"name": "r²SCAN with spin–orbit coupling, in the projected form, by second variation, summed by tetrahedra", "program": "dft", "known_error": "On 20 ferromagnetic metals in our tests, given their measured structures and orders, it had the measured easy direction for 16 and the anisotropy constant within a factor of two for 10, but another order can reverse its sign. r²SCAN has no unique form for spins that can tilt. On 60 random magnets with small cells, in the DFT code but with smearing, older PAW data and coarser k-meshes, the spin–orbit part in its multicollinear form, which we trust less, differed from the projected form's by a median of 21%, and had the other sign for 6. In the projected form, second variation came within 10% of self-consistent runs for 56 of the 58 of those that had both."}, "notes": ["These values belong to the calculated collinear order, which may well not be the real one, and another order would have others.", "The anisotropy is for 0 K, and includes the dipolar energy. We haven't tested the orbital moments against measurements.", "An element's sites are numbered as they come in the structure.", "The remaining notes are on the crystal's structure and ground state.", "r²SCAN binds monovalent Cu in oxides too weakly against divalent Cu and the metal, by about 0.1 eV for each Cu atom in our test against measurement. So it makes Cu₂O unstable against CuO and Cu, though the real one is stable."], "caution": "Some of these results are doubtful; see the notes after them.", "structure": {"cell": {"a": 4.001, "c": 11.68}, "sites": [["Sr", "1a", 0, 0, 0], ["Sr", "1b", "1/3", "2/3", 0.4915], ["Cu", "1c", "2/3", "1/3", 0.219], ["Zn", "1c", "2/3", "1/3", 0.7139], ["O", "1c", "2/3", "1/3", 0.057], ["O", "1c", "2/3", "1/3", 0.5519], ["Se", "1a", 0, 0, 0.2851], ["Se", "1b", "1/3", "2/3", 0.7942]], "relaxed_in": "r²SCAN", "starting_structure": "a calculated one from the Open Quantum Materials Database"}, "values": {"anisotropy_constant_MJ_per_m3": -0.057, "anisotropy_energy_meV_per_magnetic_atom": -0.057, "easy_plane_at_right_angles_to": "c", "direction_is_clear_of_the_k_point_error": false, "spin_magnetisation_T": 0.05, "orbital_moments_μB": {"spins along c": {"Cu": 0.017, "O1": 0.001, "Se1": -0.001}, "spins along a": {"Cu": 0.044, "O1": -0.007, "Se1": 0.004}}}, "ground_state": {"method": "r²SCAN", "program": "dft", "energy_above_hull_meV_per_atom": 53, "magnetic_order": "ferromagnetic", "kind_of_order_is_decided_in_this_method": false}, "notes_on_the_results": {"notes": ["Spin–orbit coupling is added to the collinear state by second variation. In r²SCAN the spin moments within atomic spheres are Cu 0.33, O1 0.13, Se1 0.12 μB.", "The spins come out lying in the plane at right angles to c. Along c they cost 0.057 meV per magnetic atom more, so K = −0.057 MJ/m³, to within about 0.061 from the k-points and how they are summed. K is too near its error, so which direction is easier isn't settled.", "In meV per magnetic atom, the energy along a less that along c is made of −0.067 from spin–orbit coupling in second variation with smearing, +0.011 from removing the smearing and −0.001 from the dipolar fields between the atoms (without a sample's shape). Half the change in each element's spin–orbit energy is Sr −0.004, Cu −0.194, Zn +0.000, O +0.011, Se +0.130. That splits what two elements cause together equally between them, and would add up to the first part if second order were exact.", "Orbital moments are means over a site's atoms, projected on orthogonalised (Löwdin) atomic orbitals, in second variation, and positive where parallel to the atom's spin.", "The anisotropy field 2|K|/M would be 2.80 T, but no field, magnetic hardness or energy product is given as a value, since K's sign isn't settled.", "The elements' parts nearly cancel, so second variation may be far off a self-consistent result.", "The dipolar part is summed over the spin density of the run without spin–orbit coupling. It leaves out each atom's field on itself, taking an atom to be all the points that lie nearest to it. With touching spheres as the atoms, it would be +0.000 meV per magnetic atom, in place of −0.001.", "In its projected form, r²SCAN sees the spin density only along the direction that is being tested, so a tilt of the spins away from that direction has no exchange field.", "The finest k-mesh has 6,561 points. The directions' energies are summed on it by tetrahedra, which have no smearing but converge more slowly with the k-mesh. The density, the spin and orbital moments and the elements' shares have a Gaussian smearing of 0.1 eV. The PAW data and the cutoff, of 594 eV, are the defaults of the DFT code.", "The remaining notes are on the crystal's structure and ground state.", "The magnetic order is undecided, since the lowest states are too close to rank with confidence. DFT often gives a metal weak moments that the real one lacks, so this one's may not be real."]}, "run_times": {"this_property": ["r²SCAN single point (8 atoms, 243 k-points, spin-polarised): 40 s on 4 vCPUs (Intel Xeon).", "NumPy and SciPy, dipolar sum over the spin density: 7 s on 4 vCPUs (Intel Xeon).", "r²SCAN single point with force-theorem magnetic anisotropy, continued from the converged state, 2 runs (8 atoms, 243 k-points, spin-polarised): 3.4 min (1,944-point k-mesh for the non-self-consistent bands) and 7.3 min (6,561-point k-mesh for the non-self-consistent bands) on 4 vCPUs (Intel Xeon).", "Together these used 46 vCPU-minutes."]}}